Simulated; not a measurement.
{"formula": "BaMgMnTe3", "space_group": "Cmcm", "property": "refractive index and optical absorption", "method": {"name": "r²SCAN+rVV10 by independent particles, moved to HSE06's gap, without excitons, local fields, phonons or spin–orbit coupling", "program": "dft", "known_error": "We have no test on magnets, and in our tests on 54 other crystals with direct gaps over 1.2 eV, it missed the refractive index measured below the gap by 3% on average."}, "notes": ["In a magnet one shift for all transitions is crude, and those within an ion's own shell, which colour many such crystals, are missing. If p, d or f levels of Te form a band edge, spin–orbit coupling mixes them, which can brighten a weak or forbidden transition, though not one that parity forbids, and can shrink the spread between polarisations.", "The onsets share the error of HSE06's gap. In our tests on eight chalcogenides of divalent manganese, HSE06 missed the measured gap by 0.3 eV on average, and was about 1 eV too narrow in the one oxide.", "The remaining notes are on the crystal's structure and ground state.", "Without a U, the gap in r²SCAN+rVV10 of a compound with moments on an open d shell can be several times too narrow.", "With spin–orbit coupling a gap in r²SCAN+rVV10 is usually too narrow, so it needn't be nearer the real one than the gap without.", "r²SCAN+rVV10 can choose the wrong magnetic order, or give one to a crystal that really has none."], "caution": "Some of these results are doubtful; see the notes after them.", "structure": {"cell": {"a": 4.47, "b": 14.937, "c": 11.098}, "sites": [["Ba", "4c", 0, 0.2454, 0.25], ["Mg", "4a", 0, 0, 0], ["Mn", "4c", 0, 0.5301, 0.25], ["Te", "4c", 0, 0.9273, 0.25], ["Te", "8f", 0, 0.3665, 0.5525]], "relaxed_in": "r²SCAN+rVV10", "starting_structure": "a calculated one from the Open Quantum Materials Database"}, "values": {"refractive_index_at_long_wavelengths": 2.67, "electronic_permittivity": 7.12, "refractive_index_at_589_nm": 2.97, "refractive_index_at_589_nm_by_polarisation": {"along a": 2.96, "along b": 2.9, "along c": 3.04}, "birefringence_at_long_wavelengths": 0.078, "birefringence_at_589_nm": 0.14, "abbe_number": null, "onset_of_direct_absorption_at_1_per_μm_eV": 2.45, "onset_above_band_gap_eV": 0.42, "onset_of_direct_absorption_at_10_per_μm_eV": 2.96, "direct_absorption_at_589_nm_per_μm": 0, "efficiency_of_an_ideal_solar_cell_0.5_μm_thick_by_direct_absorption_percent": 12.4}, "ground_state": {"method": "r²SCAN+rVV10", "program": "dft", "energy_above_hull_meV_per_atom": 23, "magnetic_order": "antiferromagnetic"}, "notes_on_the_results": {"notes": ["Every transition is moved up by 0.48 eV, which makes the least direct gap 2.20 eV, as in HSE06. The band gap in HSE06 is 2.03 eV, and without phonons nothing is absorbed between the two.", "The transition across r²SCAN+rVV10's least direct gap is weak: its Kane energy 2|p|²/m is 0.36 eV, as a mean over polarisations (0.00 along a, 0.00 along b and 1.1 along c). The first transition at that point whose mean Kane energy is 1 eV or more lies 0.98 eV higher.", "Some polarisation reaches 1 per μm at 2.24 eV, and at 2.56 eV all of them do, a spread of 0.32 eV. By axis, it is first reached at 2.50 eV along a, 2.48 eV along b and 2.24 eV along c.", "Up to 9 eV, the mean ε₂, smoothed, has a peak of 11 at 5.4 eV.", "The mean index rises by 0.3378 from 656 to 486 nm, for an Abbe number of 5.8, which doesn't count, since the crystal absorbs at or near those wavelengths.", "Sunlight (AM1.5G) offers 13.9 mA/cm² above the band gap of 2.03 eV, of which a film 500 nm thick on a mirror, with no reflection at its front, absorbs 7.8 by direct transitions. With only the radiative loss of a perfect absorber with that gap, a film's efficiency would be 12.4%.", "The order of its spins splits polarisations that the given structure makes alike, so the spread of the onsets is unsure, and the birefringence may owe something to that order.", "Spin–orbit coupling, which is left out, narrows the band gap by an estimated 0.18 eV, and may move the onsets by as much. The absorption at 589 nm could then be much stronger.", "The remaining notes are on the crystal's structure and ground state.", "The ground state's band edges weren't searched for again with spin–orbit coupling, so its gap with that may be too wide."]}, "run_times": {"this_property": ["HSE06 single point with band energies (24 atoms, 12 k-points, bands at 7 k-points, spin-polarised): 94 s on 32 vCPUs (AMD EPYC).", "PBEsol+U single point (24 atoms, 4 k-points, spin-polarised): 15 s on 4 vCPUs (AMD EPYC).", "HSE06 single point (24 atoms, 12 k-points, spin-polarised): 7.6 min on 32 vCPUs (AMD EPYC).", "r²SCAN+rVV10 single point with independent-particle optics, 2 runs (24 atoms, 60 k-points, spin-polarised): 2.3 min (1 k-point for the optics, 86 empty bands) and 77 min (169 empty bands) on 16 vCPUs (AMD EPYC).", "Together these used 26 vCPU-hours."]}}